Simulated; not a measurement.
{"formula": "ZnSb2O6", "space_group": "P4_2/mnm", "property": "electronic permittivity and Born charges", "method": {"name": "HSE06 perturbation theory, with the ions held, on the structure from r²SCAN", "program": "dft", "known_error": "In our tests of HSE06 on 19 crystals without moments, the electronic permittivity was typically 2% from the measured one, and at worst 35% too low."}, "notes": ["The indices and the reflectance, at normal incidence, hold well below the gap and above the vibrations, and the polarisability is by Clausius and Mossotti's relation. A single permittivity is a mean over directions, and the single index and the reflectance follow from the mean electronic permittivity. The principal indices are listed lowest first, and the birefringence is their spread.", "Tensors have x along a and y in the plane of a and b, and a Born tensor is that of the atom at its site's listed position, with a row for each direction of the field. An element's sites are numbered in the structure's order.", "The structure's stability wasn't tested in HSE06.", "The values leave out spin–orbit coupling.", "The remaining notes are on the crystal's structure and ground state.", "The gap of an oxide of Zn, Cd, In or tetravalent Sn in r²SCAN is often half the real one."], "structure": {"cell": {"a": 4.682, "c": 9.294}, "sites": [["Zn", "2a", 0, 0, 0], ["Sb", "4e", 0, 0, 0.3322], ["O", "4f", 0.3111, 0.3111, 0], ["O", "8j", 0.3007, 0.3007, 0.3267]], "relaxed_in": "r²SCAN", "starting_structure": "a measured one from the Crystallography Open Database"}, "values": {"electronic_permittivity": 3.98, "refractive_index": 1.99, "principal_refractive_indices": [1.964, 1.964, 2.054], "birefringence": 0.09, "reflectance_below_the_gap": 0.11, "electronic_polarisability_Å3_per_formula_unit": 12.1, "electronic_permittivity_tensor": [[3.86, 0, 0], [0, 3.86, 0], [0, 0, 4.22]], "born_charges_e": [{"site": "Zn", "mean": 2.49, "tensor": [[2.4, 0.26, 0], [0.26, 2.4, 0], [0, 0, 2.65]]}, {"site": "Sb", "mean": 5.01, "tensor": [[4.9, 0.54, 0], [0.54, 4.9, 0], [0, 0, 5.23]]}, {"site": "O1", "mean": -1.99, "tensor": [[-1.71, -0.43, 0], [-0.43, -1.71, 0], [0, 0, -2.55]]}, {"site": "O2", "mean": -2.13, "tensor": [[-2.19, -0.84, 0.29], [-0.84, -2.19, 0.29], [0.22, 0.22, -2.0]]}]}, "ground_state": {"method": "r²SCAN", "program": "dft", "energy_above_hull_meV_per_atom": 0, "magnetic_order": "none"}, "notes_on_the_results": {"notes": ["The field's k-mesh was a little too coarse. So the response is corrected by two thirds of the change that r²SCAN shows from that mesh to a converged one, since HSE06's electronic permittivity changed by about that share in our tests. Uncorrected, its mean is 3.95."]}, "run_times": {"this_property": ["HSE06 single point (18 atoms, 32 k-points): 38 s on 16 vCPUs (AMD EPYC).", "HSE06 DFPT permittivity and Born charges with their ground state (18 atoms, 32 k-points): 4.6 min on 16 vCPUs (AMD EPYC).", "r²SCAN DFPT permittivity and Born charges with their ground state, 2 runs (18 atoms): 21 s (32 k-points) and 94 s (64 k-points, 240-point k-mesh for the field's response in a reduced basis) on 16 vCPUs (AMD EPYC).", "Together these used 1.9 vCPU-hours."]}}